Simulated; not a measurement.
{"material": "LaS on GaN(000-1)", "family": "contacts to nitride semiconductors", "design": {"semiconductor": "GaN", "face": "(000-1)", "contact": "LaS"}, "name": "LaS on GaN(000-1)", "semiconductor": "GaN", "semiconductor_face": "(000-1)", "contact": "LaS", "contact_structure": "relaxed from COD 1539531", "contact_space_group": "Fm-3m", "spin": "none, so any magnetic order is left out", "terminating_element": null, "segregated_element": null, "method": "Periodic cells of alternating semiconductor and contact, each with two interfaces and its own orientation of the contact, which takes the strain. The learned potential PET-MAD chose each cell's endings and arrangement. Our DFT code then relaxed all but the semiconductor's middle in r²SCAN (PAW, 480 eV). A barrier joins r²SCAN's Fermi level to the bulk's HSE06 band edges through the electrostatic potential in that middle, with spin–orbit coupling in the valence edge. It is the named face's, and the interface energy is the mean of that face's and the opposite one's. The interface energy is against the bulk semiconductor and the strained contact, whose strain energy is the learned potential's, at the chemical potentials given, and against the pure element for any added atoms. A relaxation has settled once its forces are under 0.12 eV/Å and the next step promises under 0.03 eV, or once they are under 0.35 eV/Å and two steps have gained under 0.03 eV.", "check_against_measurements": {"summary": "This method failed its comparison with measurements on such contacts. Against published electron barriers of 13 contacts on GaN and AlN, it was 1.16 eV off (root mean square), though studies of n-type and p-type layers differ by more than that among themselves. Within one study, the difference between two contacts was 1.00 eV off, which is worse than the 0.42 eV of predicting none. AlGaN₂, BN, most compounds and interface energies are unchecked. That comparison came before the search was made to favour stoichiometric faces, and a rerun of most of its cases was still worse than predicting none. The calculated gaps of GaN and AlN are 3.15 and 5.61 eV, against a measured 3.43 (Liu et al., MRS Proceedings) and 6.02 (Physical Review B 82, 075208, 2010). So these values are this method's, and aren't known to be a real contact's.", "properties": {}}, "notes": ["with one cell, the barrier is that of the arrangement found, and another search could give a different one", "on this polar face the barrier is rough, as the potential's slope in the semiconductor's middle is followed in a straight line to the face", "every interface is clean and at 0 K; the search lets the outer 3 to 4 Å of each crystal mix, which for a reactive metal can take up most or all of the contact, as that may be only 11 Å thick", "the search is short and can miss the lowest arrangement, and the barriers have no image lowering or band bending", "the k-mesh is shifted to leave out the zone's centre, so states at a band's very edge aren't sampled; a negative barrier means that the Fermi level lies in the band, and its size is rough", "VASP supplied the band edges' small steps from the k-mesh to the true extrema, and the spin–orbit shift", "the search could add or remove outer atoms, so the element that meets the contact needn't be the one that usually ends this face"], "electron_barrier_eV": 1.36, "hole_barrier_eV": 1.79, "hse06_band_gap_eV": 3.15, "interface_energy_J_per_m2": 1.19, "values_are": "means over the cells", "cells_without_a_result": 0, "barrier_standard_error_eV": 0.27, "barrier_standard_error_is": "from the 0.27 eV by which such a contact's cells usually scatter", "chemical_potentials_against_the_elements_eV": {"Ga": -0.65, "N": -0.65, "La": -2.44, "S": -2.44}, "cells": [{"contact_face": "(111)", "contact_strains_percent": [1.3, 1.3], "area_angstrom2": 61.6, "formula": "Ga56La19N59S16", "electron_barrier_eV": 1.36, "hole_barrier_eV": 1.79, "interface_energy_J_per_m2": 1.19, "rough_electron_barrier_at_the_opposite_face_eV": -0.21, "depth_of_the_deepest_atom_whose_bonding_differs_from_the_bulks_angstrom": 5.2, "k_mesh": [4, 4, 1], "largest_force_eV_per_angstrom": 0.101, "relaxation_settled": true, "thickest_mixed_layer_angstrom": 0.0, "contact_atoms": 35, "contact_atoms_over_3.6_angstrom_from_the_semiconductors": 24, "structure_from_the_learned_potential": {"lattice_angstrom": [[6.377, 5.523, 0.0], [-7.971, 2.761, 0.0], [-3.095, 0.278, 37.436]], "species": ["S", "S", "S", "S", "La", "La", "La", "La", "N", "N", "N", "Ga", "N", "Ga", "N", "N", "Ga", "N", "Ga", "N", "N", "Ga", "Ga", "N", "Ga", "Ga", "Ga", "Ga", "Ga", "Ga", "Ga", "Ga", "N", "N", "N", "N", "N", "N", "N", "Ga", "Ga", "Ga", "Ga", "Ga", "Ga", "Ga", "N", "N", "N", "N", "N", "N", "N", "Ga", "Ga", "Ga", "Ga", "Ga", "Ga", "Ga", "N", "N", "N", "N", "N", "N", "N", "Ga", "Ga", "Ga", "Ga", "Ga", "Ga", "Ga", "N", "N", "N", "N", "N", "N", "N", "Ga", "Ga", "Ga", "Ga", "Ga", "Ga", "Ga", "N", "N", "N", "N", "N", "N", "N", "Ga", "Ga", "Ga", "Ga", "Ga", "Ga", "Ga", "N", "N", "N", "N", "N", "N", "N", "Ga", "Ga", "Ga", "Ga", "Ga", "Ga", "Ga", "N", "N", "N", "N", "N", "N", "N", "La", "La", "La", "S", "S", "S", "S", "La", "La", "La", "La", "S", "S", "S", "S", "La", "La", "La", "La", "S", "S", "S", "S", "La", "La", "La", "La"], "cartesian_positions_angstrom": [[2.263, 6.684, -13.082], [-4.98, 5.234, -12.957], [-0.917, 3.872, -12.886], [-1.702, 8.072, -12.816], [-2.65, 5.724, -11.14], [1.55, 4.415, -10.947], [-5.533, 3.042, -10.662], [-2.34, 1.452, -10.789], [3.853, 4.559, -10.293], [-3.285, 3.627, -10.182], [1.721, 6.561, -10.059], [3.43, 3.845, -8.528], [1.628, 2.743, -9.135], [-3.14, 3.759, -8.244], [-3.153, 5.597, -7.608], [-1.518, 2.788, -7.562], [1.625, 6.509, -8.136], [0.152, 0.042, -7.456], [0.316, 3.554, -7.788], [-4.775, 2.88, -7.512], [3.2, 5.523, -7.47], [-1.375, 6.481, -8.432], [-6.324, 4.104, -7.66], [0.122, 5.461, -7.472], [-1.51, 0.89, -7.561], [-4.757, 2.773, -5.513], [-3.207, 5.556, -5.62], [-1.599, 2.819, -5.475], [0.003, 5.531, -5.513], [0.065, -0.043, -5.449], [1.563, 2.743, -5.55], [3.14, 5.474, -5.484], [-6.352, 3.658, -4.836], [3.171, 3.656, -4.886], [-3.187, 3.719, -4.909], [-1.608, 6.417, -4.893], [-1.592, 0.92, -4.96], [-0.01, 3.697, -4.852], [1.596, 6.457, -4.884], [-6.377, 3.682, -2.917], [3.188, 3.682, -2.917], [-3.188, 3.682, -2.917], [-1.594, 6.443, -2.917], [-1.594, 0.92, -2.917], [0.0, 3.682, -2.917], [1.594, 6.443, -2.917], [-4.783, 2.761, -2.277], [-3.188, 5.522, -2.277], [-1.594, 2.761, -2.277], [0.0, 5.522, -2.277], [0.0, 0.0, -2.277], [1.594, 2.761, -2.277], [3.188, 5.522, -2.277], [-4.783, 2.761, -0.32], [-3.188, 5.522, -0.32], [-1.594, 2.761, -0.32], [0.0, 5.522, -0.32], [0.0, 0.0, -0.32], [1.594, 2.761, -0.32], [3.188, 5.522, -0.32], [-6.377, 3.682, 0.32], [3.188, 3.682, 0.32], [-3.188, 3.682, 0.32], [-1.594, 6.443, 0.32], [-1.594, 0.92, 0.32], [0.0, 3.682, 0.32], [1.594, 6.443, 0.32], [-6.377, 3.682, 2.277], [3.188, 3.682, 2.277], [-3.188, 3.682, 2.277], [-1.594, 6.443, 2.277], [-1.594, 0.92, 2.277], [0.0, 3.682, 2.277], [1.594, 6.443, 2.277], [-4.783, 2.761, 2.917], [-3.188, 5.522, 2.917], [-1.594, 2.761, 2.917], [0.0, 5.522, 2.917], [0.0, 0.0, 2.917], [1.594, 2.761, 2.917], [3.188, 5.522, 2.917], [-4.79, 2.766, 4.869], [-3.191, 5.526, 4.867], [-1.593, 2.761, 4.866], [0.003, 5.527, 4.866], [0.006, 0.01, 4.869], [1.598, 2.756, 4.869], [3.19, 5.525, 4.864], [-6.377, 3.684, 5.539], [3.186, 3.687, 5.512], [-3.19, 3.68, 5.498], [-1.596, 6.449, 5.496], [-1.595, 0.919, 5.512], [0.004, 3.684, 5.497], [1.599, 6.446, 5.509], [-1.61, 6.475, 7.434], [0.031, 3.682, 7.436], [-3.202, 3.659, 7.438], [1.611, 6.465, 7.454], [-1.586, 0.902, 7.459], [3.166, 3.689, 7.46], [-6.378, 3.686, 7.519], [-0.009, 5.542, 8.044], [-3.196, 5.511, 8.052], [-1.576, 2.762, 8.055], [3.187, 5.527, 8.13], [-4.77, 2.753, 8.135], [1.597, 2.783, 8.14], [6.359, 5.519, 8.142], [-0.063, 5.594, 9.93], [-3.209, 5.438, 9.943], [-1.501, 2.787, 9.948], [3.185, 5.53, 10.068], [-4.84, 2.772, 10.126], [1.619, 2.723, 10.138], [0.031, 0.052, 10.139], [-6.376, 3.689, 10.68], [-3.136, 3.65, 10.73], [0.002, 3.758, 10.734], [-1.646, 6.413, 10.746], [3.224, 3.695, 10.817], [1.583, 6.419, 10.826], [-1.621, 0.945, 10.84], [-3.126, 6.622, 12.58], [-2.59, 2.326, 12.59], [0.812, 4.966, 12.596], [3.14, 5.547, 14.407], [-3.958, 4.266, 14.45], [-0.158, 2.799, 14.454], [-0.785, 6.838, 14.462], [-1.637, 4.629, 16.216], [2.323, 3.22, 16.129], [-4.833, 1.907, 16.134], [-0.806, 0.481, 16.132], [0.775, 5.103, 17.786], [-3.253, 6.485, 17.784], [-2.434, 2.308, 17.788], [-6.423, 3.711, 17.785], [-4.034, 4.172, 19.476], [-0.036, 2.789, 19.479], [-0.84, 6.935, 19.474], [3.145, 5.549, 19.48], [-1.645, 4.628, 21.202], [2.352, 3.258, 21.156], [-4.828, 1.867, 21.166], [-0.847, 0.494, 21.186], [-6.4, 3.73, 22.772], [-2.471, 2.309, 22.855], [-3.257, 6.484, 22.818], [0.779, 5.087, 22.786]]}, "structure_relaxed_in_r2scan": {"lattice_angstrom": [[6.377, 5.523, 0.0], [-7.971, 2.761, 0.0], [-3.071, 0.276, 37.43]], "species": ["S", "S", "S", "S", "La", "La", "La", "La", "N", "N", "N", "Ga", "N", "Ga", "N", "N", "Ga", "N", "Ga", "N", "N", "Ga", "Ga", "N", "Ga", "Ga", "Ga", "Ga", "Ga", "Ga", "Ga", "Ga", "N", "N", "N", "N", "N", "N", "N", "Ga", "Ga", "Ga", "Ga", "Ga", "Ga", "Ga", "N", "N", "N", "N", "N", "N", "N", "Ga", "Ga", "Ga", "Ga", "Ga", "Ga", "Ga", "N", "N", "N", "N", "N", "N", "N", "Ga", "Ga", "Ga", "Ga", "Ga", "Ga", "Ga", "N", "N", "N", "N", "N", "N", "N", "Ga", "Ga", "Ga", "Ga", "Ga", "Ga", "Ga", "N", "N", "N", "N", "N", "N", "N", "Ga", "Ga", "Ga", "Ga", "Ga", "Ga", "Ga", "N", "N", "N", "N", "N", "N", "N", "Ga", "Ga", "Ga", "Ga", "Ga", "Ga", "Ga", "N", "N", "N", "N", "N", "N", "N", "La", "La", "La", "S", "S", "S", "S", "La", "La", "La", "La", "S", "S", "S", "S", "La", "La", "La", "La", "S", "S", "S", "S", "La", "La", "La", "La"], "cartesian_positions_angstrom": [[2.237, 6.683, -13.086], [-4.992, 5.227, -12.972], [-0.915, 3.848, -12.883], [-1.711, 8.107, -12.832], [-2.671, 5.724, -11.199], [1.573, 4.409, -11.033], [-5.529, 2.984, -10.779], [-2.327, 1.456, -10.867], [3.87, 4.579, -10.281], [-3.28, 3.622, -10.193], [1.682, 6.534, -10.073], [3.415, 3.873, -8.544], [1.624, 2.797, -9.084], [-3.166, 3.768, -8.283], [-3.167, 5.606, -7.609], [-1.525, 2.805, -7.556], [1.613, 6.523, -8.17], [0.142, 0.079, -7.464], [0.251, 3.607, -7.875], [-4.783, 2.893, -7.506], [3.194, 5.557, -7.471], [-1.407, 6.5, -8.418], [-6.325, 4.119, -7.681], [0.118, 5.476, -7.458], [-1.522, 0.905, -7.623], [-4.757, 2.775, -5.522], [-3.207, 5.555, -5.632], [-1.598, 2.81, -5.487], [0.005, 5.537, -5.517], [0.051, -0.033, -5.468], [1.569, 2.733, -5.539], [3.142, 5.486, -5.497], [-6.355, 3.646, -4.823], [3.176, 3.664, -4.886], [-3.183, 3.718, -4.907], [-1.609, 6.424, -4.891], [-1.597, 0.921, -4.93], [-0.01, 3.698, -4.854], [1.596, 6.462, -4.877], [-6.377, 3.682, -2.917], [3.188, 3.682, -2.917], [-3.188, 3.682, -2.917], [-1.594, 6.443, -2.917], [-1.594, 0.92, -2.917], [0.0, 3.682, -2.917], [1.594, 6.443, -2.917], [-4.783, 2.761, -2.277], [-3.188, 5.522, -2.277], [-1.594, 2.761, -2.277], [0.0, 5.522, -2.277], [0.0, 0.0, -2.277], [1.594, 2.761, -2.277], [3.188, 5.522, -2.277], [-4.783, 2.761, -0.32], [-3.188, 5.522, -0.32], [-1.594, 2.761, -0.32], [0.0, 5.522, -0.32], [0.0, 0.0, -0.32], [1.594, 2.761, -0.32], [3.188, 5.522, -0.32], [-6.377, 3.682, 0.32], [3.188, 3.682, 0.32], [-3.188, 3.682, 0.32], [-1.594, 6.443, 0.32], [-1.594, 0.92, 0.32], [0.0, 3.682, 0.32], [1.594, 6.443, 0.32], [-6.377, 3.682, 2.277], [3.188, 3.682, 2.277], [-3.188, 3.682, 2.277], [-1.594, 6.443, 2.277], [-1.594, 0.92, 2.277], [0.0, 3.682, 2.277], [1.594, 6.443, 2.277], [-4.783, 2.761, 2.917], [-3.188, 5.522, 2.917], [-1.594, 2.761, 2.917], [0.0, 5.522, 2.917], [0.0, 0.0, 2.917], [1.594, 2.761, 2.917], [3.188, 5.522, 2.917], [-4.792, 2.764, 4.881], [-3.192, 5.523, 4.875], [-1.594, 2.758, 4.875], [0.001, 5.524, 4.875], [0.006, 0.007, 4.88], [1.597, 2.752, 4.881], [3.189, 5.522, 4.873], [-6.378, 3.682, 5.537], [3.187, 3.684, 5.504], [-3.189, 3.678, 5.494], [-1.597, 6.446, 5.492], [-1.596, 0.918, 5.503], [0.003, 3.683, 5.492], [1.598, 6.443, 5.5], [-1.61, 6.47, 7.442], [0.029, 3.68, 7.444], [-3.203, 3.656, 7.446], [1.609, 6.461, 7.46], [-1.587, 0.899, 7.464], [3.166, 3.685, 7.466], [-6.378, 3.683, 7.537], [-0.008, 5.538, 8.038], [-3.196, 5.508, 8.044], [-1.576, 2.758, 8.047], [3.187, 5.524, 8.108], [-4.768, 2.749, 8.122], [1.596, 2.781, 8.126], [6.357, 5.514, 8.128], [-0.062, 5.582, 9.943], [-3.205, 5.438, 9.954], [-1.508, 2.782, 9.958], [3.183, 5.525, 10.078], [-4.827, 2.763, 10.145], [1.612, 2.73, 10.158], [0.021, 0.034, 10.156], [-6.378, 3.684, 10.659], [-3.134, 3.648, 10.714], [-0.002, 3.751, 10.721], [-1.645, 6.406, 10.731], [3.228, 3.685, 10.779], [1.574, 6.412, 10.788], [-1.618, 0.946, 10.801], [-3.148, 6.592, 12.616], [-2.555, 2.325, 12.623], [0.784, 4.992, 12.636], [3.133, 5.546, 14.38], [-3.969, 4.255, 14.423], [-0.155, 2.802, 14.43], [-0.799, 6.843, 14.432], [-1.646, 4.637, 16.165], [2.321, 3.224, 16.091], [-4.839, 1.906, 16.095], [-0.814, 0.476, 16.102], [0.769, 5.102, 17.76], [-3.253, 6.482, 17.766], [-2.437, 2.313, 17.77], [-6.422, 3.713, 17.769], [-4.03, 4.182, 19.437], [-0.036, 2.791, 19.454], [-0.844, 6.936, 19.443], [3.146, 5.543, 19.47], [-1.637, 4.638, 21.148], [2.359, 3.25, 21.111], [-4.822, 1.875, 21.114], [-0.836, 0.489, 21.14], [-6.385, 3.735, 22.736], [-2.451, 2.31, 22.799], [-3.265, 6.487, 22.785], [0.808, 5.085, 22.737]]}}], "notes_on_the_results": {"known_limit": "This design's search didn't favour stoichiometric faces.", "notes": ["the chemical potentials given are in the middle of the range that the two crystals allow; the search could add or remove atoms at those, as if from a reservoir, and the interface energy includes what that gained; had the two crystals been their only source, with pure elements left over, the same cells would give about 2.4 J/m², or less if those elements reacted in turn"]}, "run_times": ["structure search with the learned potential PET-MAD (150 atoms): 633 s on 16 vCPUs (AMD EPYC).", "r²SCAN relaxation in our DFT code (150 atoms): 144 s on 16 vCPUs (AMD EPYC).", "r²SCAN single point in our DFT code (150 atoms): 408 s on 16 vCPUs (AMD EPYC)."]}